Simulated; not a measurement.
{"formula": "NaH3Se2O6", "space_group": "P2_1/c", "property": "phonon spectrum", "method": {"name": "harmonic phonons by finite displacements in r²SCAN", "program": "Our DFT code for the forces and phonopy 4.13 for the dynamical matrices, with our own scripts for the force constants, their interpolation and the sums", "known_error": "In our tests of r²SCAN, 11 of 136 crystals with a measured structure had an imaginary mode, and in 7 crystals whose lowest mode was at 20i to 73i cm⁻¹, VASP's lay within 9 cm⁻¹ of it. Those tests had phonopy's usual interpolation, and not this one, which hasn't been tested against measurement. It's least sure for the softest sound waves, which it can make too stiff or too soft, above all in layers, chains or molecules."}, "notes": ["The force constants are from frozen waves at 8 distinct wavevectors, on a superlattice that is at least 9 Å across.", "The LO–TO splitting is from Born charges and ε∞ found by perturbation theory in our DFT code with r²SCAN.", "The optical frequencies at Γ are without the shift of the longitudinal modes.", "The zone's boundary is listed only where a wave doubles the cell.", "A negative frequency is an imaginary one.", "Wavevectors q are in the reciprocal axes of the conventional cell.", "The remaining notes are on the crystal's structure and ground state.", "The gap in r²SCAN is typically 20 to 30% too narrow, by our tests."], "caution": "Some of these results are doubtful; see the notes after them.", "structure": {"cell": {"a": 5.804, "b": 4.853, "c": 11.564, "beta": 118.19}, "sites": [["Na", "2a", 0, 0, 0], ["H", "2b", 0.5, 0, 0], ["H", "4e", 0.2774, 0.0424, 0.6653], ["Se", "4e", 0.3274, 0.6195, 0.832], ["O", "4e", 0.1463, 0.7089, 0.1936], ["O", "4e", 0.332, 0.6741, 0.4531], ["O", "4e", 0.3519, 0.2099, 0.6415]], "relaxed_in": "r²SCAN", "starting_structure": "a calculated one from the Materials Cloud three-dimensional crystals database, as copied in the data set Massive Atomic Diversity"}, "values": {"has_imaginary_modes": true, "most_imaginary_frequency_cm-1": -736, "most_imaginary_at": "Γ", "highest_frequency_cm-1": 2830, "optical_frequencies_at_gamma_cm-1": [-736, -299, 50, 65, 77, 84, 97, 100, 105, 111, 113, 123, 126, 139, 140, 142, 147, 171, 173, 184, 194, 201, 212, 232, 270, 274, 289, 316, 324, 335, 337, 340, 349, 351, 385, 395, 419, 425, 425, 547, 549, 621, 636, 642, 646, 800, 805, 816, 830, 839, 840, 848, 857, 906, 915, 923, 953, 1080, 1081, 1339, 1339, 1342, 1343, 1468, 1469, 2679, 2682, 2747, 2760], "highest_longitudinal_frequency_at_gamma_cm-1": 2830, "frequencies_at_zone_boundary_cm-1": {"q = (1/2, 0, 0)": [-660, -615, 52, 60, 71, 74, 77, 82, 82, 87, 91, 100, 116, 116, 121, 126, 132, 138, 149, 160, 160, 172, 176, 183, 197, 213, 233, 244, 258, 266, 321, 332, 336, 341, 345, 348, 351, 363, 401, 414, 430, 443, 548, 553, 617, 617, 645, 693, 810, 819, 821, 824, 840, 841, 848, 850, 895, 926, 926, 932, 1078, 1080, 1343, 1343, 1344, 1345, 1468, 1471, 2678, 2682, 2773, 2823], "q = (1/2, 0, 1/2)": [-647, -647, 54, 54, 64, 64, 80, 80, 91, 91, 106, 106, 112, 112, 119, 119, 136, 136, 147, 147, 174, 174, 181, 181, 205, 205, 233, 233, 265, 265, 327, 327, 340, 340, 345, 345, 359, 359, 407, 407, 437, 437, 551, 551, 617, 617, 669, 669, 813, 813, 822, 822, 841, 841, 849, 849, 908, 908, 932, 932, 1079, 1079, 1343, 1343, 1345, 1345, 1470, 1470, 2680, 2680, 2801, 2801], "q = (1/2, 1/2, 0)": [-554, -554, 57, 57, 66, 66, 81, 81, 87, 87, 105, 105, 122, 122, 125, 125, 142, 142, 164, 164, 178, 178, 189, 189, 196, 196, 231, 231, 264, 264, 321, 321, 337, 337, 349, 349, 364, 364, 398, 398, 419, 419, 553, 553, 631, 631, 644, 644, 803, 803, 815, 815, 854, 854, 882, 882, 914, 914, 924, 924, 1083, 1083, 1339, 1339, 1341, 1341, 1471, 1471, 2746, 2746, 2750, 2750], "q = (1/2, 1/2, 1/2)": [-552, -552, 54, 54, 63, 63, 80, 80, 93, 93, 110, 110, 117, 117, 135, 135, 140, 140, 160, 160, 171, 171, 186, 186, 198, 198, 231, 231, 264, 264, 322, 322, 339, 339, 346, 346, 363, 363, 400, 400, 419, 419, 553, 553, 633, 633, 642, 642, 806, 806, 811, 811, 856, 856, 880, 880, 918, 918, 921, 921, 1083, 1083, 1339, 1339, 1341, 1341, 1471, 1471, 2741, 2741, 2755, 2755], "q = (0, 1/2, 1/2)": [-519, -519, 48, 48, 71, 71, 73, 73, 95, 95, 97, 97, 115, 115, 130, 130, 156, 156, 160, 160, 167, 167, 190, 190, 204, 204, 209, 209, 284, 284, 318, 318, 338, 338, 341, 341, 378, 378, 400, 400, 442, 442, 551, 551, 632, 632, 635, 635, 806, 806, 810, 810, 859, 859, 887, 887, 908, 908, 945, 945, 1089, 1089, 1338, 1338, 1341, 1341, 1471, 1471, 2747, 2747, 2751, 2751], "q = (0, 1/2, 0)": [-513, -513, 56, 56, 63, 63, 78, 78, 87, 87, 109, 109, 116, 116, 128, 128, 145, 145, 164, 164, 167, 167, 188, 188, 202, 202, 210, 210, 282, 282, 321, 321, 334, 334, 354, 354, 365, 365, 403, 403, 442, 442, 551, 551, 629, 629, 638, 638, 805, 805, 810, 810, 859, 859, 891, 891, 906, 906, 945, 945, 1089, 1089, 1338, 1338, 1341, 1341, 1471, 1471, 2737, 2737, 2763, 2763], "q = (0, 0, 1/2)": [-272, -272, 32, 32, 44, 44, 63, 63, 84, 84, 98, 98, 112, 112, 136, 136, 139, 139, 149, 149, 173, 173, 200, 200, 205, 205, 262, 262, 299, 299, 324, 324, 335, 335, 345, 345, 390, 390, 422, 422, 429, 429, 548, 548, 626, 626, 668, 668, 803, 803, 827, 827, 840, 840, 852, 852, 914, 914, 957, 957, 1082, 1082, 1339, 1339, 1343, 1343, 1468, 1468, 2681, 2681, 2762, 2762]}, "dispersion_cm-1": {"(ζ, 0, 0)": {"ζ = 0": [-637, -299, 0, 0, 0, 50, 65, 77, 84, 97, 100, 105, 111, 113, 123, 126, 140, 142, 143, 147, 173, 173, 184, 194, 201, 224, 232, 270, 274, 289, 316, 324, 335, 337, 340, 349, 374, 385, 395, 419, 425, 450, 547, 549, 621, 636, 646, 695, 800, 805, 830, 839, 840, 840, 848, 866, 906, 921, 923, 953, 1080, 1081, 1339, 1342, 1343, 1348, 1468, 1472, 2679, 2682, 2760, 2775], "ζ = 1/4*": [-645, -451, 37, 38, 56, 60, 74, 74, 85, 90, 97, 103, 109, 116, 128, 130, 135, 136, 148, 152, 171, 175, 176, 185, 216, 220, 231, 237, 266, 270, 320, 327, 337, 337, 347, 349, 367, 368, 395, 408, 431, 446, 549, 551, 619, 624, 643, 694, 805, 808, 820, 837, 840, 841, 849, 859, 899, 918, 928, 943, 1079, 1080, 1342, 1343, 1344, 1346, 1468, 1471, 2678, 2680, 2774, 2795], "ζ = 1/2": [-660, -615, 52, 60, 71, 74, 77, 82, 82, 87, 91, 100, 116, 116, 121, 126, 132, 138, 149, 160, 160, 172, 176, 183, 197, 213, 233, 244, 258, 266, 321, 332, 336, 341, 345, 348, 351, 363, 401, 414, 430, 443, 548, 553, 617, 617, 645, 693, 810, 819, 821, 824, 840, 841, 848, 850, 895, 926, 926, 932, 1078, 1080, 1343, 1343, 1344, 1345, 1468, 1471, 2678, 2682, 2773, 2823]}, "(0, ζ, 0)": {"ζ = 0": [-736, 0, 0, 0, 30, 65, 66, 77, 84, 100, 100, 105, 111, 113, 123, 128, 139, 140, 147, 155, 171, 176, 184, 194, 201, 212, 232, 274, 274, 316, 324, 335, 336, 337, 349, 351, 374, 385, 412, 419, 425, 547, 549, 560, 621, 636, 642, 674, 800, 810, 816, 839, 840, 848, 857, 892, 906, 915, 953, 1006, 1080, 1092, 1339, 1339, 1342, 1343, 1468, 1469, 2679, 2747, 2760, 2780], "ζ = 1/4*": [-668, -198, 36, 44, 47, 59, 69, 75, 75, 106, 106, 110, 116, 121, 125, 127, 139, 140, 145, 160, 171, 176, 182, 200, 200, 210, 214, 247, 275, 300, 321, 329, 335, 336, 351, 357, 369, 373, 405, 409, 433, 483, 548, 551, 624, 634, 640, 644, 798, 811, 812, 822, 850, 852, 874, 896, 909, 913, 956, 959, 1082, 1092, 1338, 1340, 1341, 1342, 1469, 1470, 2705, 2751, 2755, 2774], "ζ = 1/2": [-513, -513, 56, 56, 63, 63, 78, 78, 87, 87, 109, 109, 116, 116, 128, 128, 145, 145, 164, 164, 167, 167, 188, 188, 202, 202, 210, 210, 282, 282, 321, 321, 334, 334, 354, 354, 365, 365, 403, 403, 442, 442, 551, 551, 629, 629, 638, 638, 805, 805, 810, 810, 859, 859, 891, 891, 906, 906, 945, 945, 1089, 1089, 1338, 1338, 1341, 1341, 1471, 1471, 2737, 2737, 2763, 2763]}, "(0, 0, ζ)": {"ζ = 0": [-299, -248, 0, 0, 0, 50, 65, 77, 89, 97, 100, 111, 112, 113, 123, 126, 139, 140, 142, 147, 173, 177, 194, 201, 208, 232, 240, 270, 289, 311, 316, 324, 335, 337, 340, 349, 385, 395, 419, 422, 425, 438, 547, 549, 621, 636, 646, 687, 800, 805, 826, 830, 839, 840, 848, 857, 906, 923, 953, 960, 1081, 1082, 1339, 1339, 1342, 1343, 1468, 1469, 2679, 2682, 2760, 2765], "ζ = 1/4*": [-291, -255, 17, 22, 33, 44, 65, 70, 89, 90, 98, 104, 110, 113, 130, 132, 138, 142, 144, 148, 174, 175, 193, 203, 207, 217, 252, 268, 292, 307, 319, 325, 335, 336, 341, 348, 387, 393, 420, 422, 425, 435, 548, 549, 622, 631, 654, 682, 801, 804, 826, 829, 840, 840, 849, 856, 909, 920, 954, 959, 1081, 1082, 1339, 1339, 1342, 1343, 1468, 1469, 2679, 2682, 2761, 2764], "ζ = 1/2": [-272, -272, 32, 32, 44, 44, 63, 63, 84, 84, 98, 98, 112, 112, 136, 136, 139, 139, 149, 149, 173, 173, 200, 200, 205, 205, 262, 262, 299, 299, 324, 324, 335, 335, 345, 345, 390, 390, 422, 422, 429, 429, 548, 548, 626, 626, 668, 668, 803, 803, 827, 827, 840, 840, 852, 852, 914, 914, 957, 957, 1082, 1082, 1339, 1339, 1343, 1343, 1468, 1468, 2681, 2681, 2762, 2762]}}, "density_of_states": {"bin_width_cm-1": 200, "percent_of_modes": [31, 20, 7, 6, 17, 3, 6, 3, 0, 0, 0, 0, 0, 5, 0], "percent_imaginary": 2.8}, "mean_frequency_cm-1": null, "zero_point_energy_meV_per_atom": null, "vibrational_entropy_J_per_K_mol_atoms": null, "isochoric_heat_capacity_J_per_K_mol_atoms": null}, "ground_state": {"method": "r²SCAN", "program": "our DFT code", "energy_above_hull_meV_per_atom": 0, "magnetic_order": "none"}, "notes_on_the_results": {"notes": ["For the interpolation, each force constant, apart from the dipoles' part, which is summed by Ewald's method, is shared among its pair's periodic images, with weights that fall as the seventh power of their distance, and the shares are then adjusted to meet Born and Huang's conditions of rotational invariance and zero stress. That leaves the modes at the superlattice's own wavevectors as they were calculated.", "There are imaginary modes at 8 of the 8 wavevectors that were calculated. The lowest calculated mode is 736i cm⁻¹ at Γ. It has 73% of its kinetic energy on H and 20% on O. H moves furthest. So the crystal would distort at 0 K, unless zero-point motion prevents it. Heat can make such a structure stable, which harmonic phonons can't show.", "The sums over the modes don't count as values, since they need every mode to be real. With every imaginary mode, which is 2.8% of all, taken as a real one of the same size, the sums over the zone give a mean frequency of 624 cm⁻¹, a zero-point energy of 116.0 meV per atom, and at 298 K an entropy of 18.1 and a heat capacity of 15.3 J/(K·mol of atoms). The lowest gap in the spectrum runs from 560 to 617 cm⁻¹.", "The dispersion's lines are in the reciprocal axes of the conventional cell, and run from Γ up to the wave that doubles the primitive cell. A point with * is interpolated, which is least sure for the lowest branches, and can make a real mode imaginary, or an imaginary one real. At ζ = 0 the longitudinal modes have their shift for that direction. On a superlattice under 10 Å across, a low mode with * can be off by half or more, as one was in our test of HfVGe."]}, "run_times": {"this_property": ["Our DFT code, r²SCAN single point, 43 runs (24 atoms, 32 k-points): 14 to 22 s each on 4 vCPUs (AMD EPYC), summing to 13 min.", "Our DFT code, r²SCAN single point, 129 runs (48 atoms, 16 k-points): 9 to 20 s each on 16 vCPUs (AMD EPYC), summing to 28 min.", "Our DFT code, r²SCAN DFPT permittivity and Born charges with their ground state (24 atoms, 36 k-points, further k-points of its own for the field's response): 28 s on 16 vCPUs (Intel Xeon).", "phonopy, phonon spectrum and thermal properties from given force constants (24 atoms): 8 s on 4 vCPUs (AMD EPYC).", "phonopy, phonon spectrum and thermal properties from given force constants (24 atoms): 64 s on 1 vCPU (Intel Xeon).", "phonopy, phonon density of states from given force constants (24 atoms): 16 s on 1 vCPU (Intel Xeon).", "phonopy, phonon dispersion from given force constants (24 atoms): 1 s on 1 vCPU (Intel Xeon).", "Together these used 8.6 vCPU-hours."]}}